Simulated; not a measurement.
{"formula": "Ti2Ge", "space_group": "Pnma", "property": "altermagnetism and spin splitting", "method": {"name": "r²SCAN", "program": "dft", "known_error": "Its classing of a given order agreed with a second analysis for all 137 antiferromagnets in our tests, so it is as sure as the calculated order and structure."}, "notes": ["The remaining notes are on the crystal's structure and ground state.", "r²SCAN can give a metal moments that are too large, or that the real one lacks, and can choose the wrong order."], "caution": "The crystal's structure or ground state is in some doubt; see the notes after the results.", "values": {"is_altermagnet": false, "largest_spin_moment_within_a_sphere_μB": 0.67, "best_other_order_less_best_altermagnet_meV_per_magnetic_atom": -8.0}, "structure": {"cell": {"a": 6.726, "b": 3.575, "c": 8.213}, "sites": [["Ti", "4c", 0.0511, 0.25, 0.1669], ["Ti", "4c", 0.1295, 0.25, 0.564], ["Ge", "4c", 0.2404, 0.25, 0.8633]], "relaxed_in": "r²SCAN", "starting_structure": "a calculated one from the Alexandria database"}, "ground_state": {"method": "r²SCAN", "program": "dft", "energy_above_hull_meV_per_atom": 37, "magnetic_order": "antiferromagnetic", "kind_of_order_is_decided_in_this_method": false}, "notes_on_the_results": {"notes": ["In the calculated order, spins are parallel out to 2.92 Å, and opposed in all of the Ti1–Ti2 pairs at 3.09 Å and in all at 3.30 Å. That leaves out the Ti atoms with smaller moments. An element's sites are numbered as they come in the structure. The real crystal's pattern can be another.", "It isn't an altermagnet, since a translation takes one spin's atoms to the other's, which makes the two spins' bands the same at every k-point. Of the orders that were searched, the best altermagnet lies 8 meV per magnetic atom higher. That compares the best order of each sort on the structure and k-points of the search's rougher runs, and so leaves out what each gains by relaxing.", "The remaining notes are on the crystal's structure and ground state.", "The crystal lies 37 meV per atom above another structure of this formula, one from Alexandria in space group P-62m.", "The magnetic order is undecided, since the lowest states are too close to rank with confidence.", "In its magnetic order, a distortion strains the crystal by up to 0.4% and shifts atoms by up to 0.01 Å, which is averaged out in the structure that is given."]}}